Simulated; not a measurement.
{"formula": "K2NpW3O12", "space_group": "R-3m", "property": "Mössbauer parameters", "of": {"nucleus": "237Np"}, "method": {"name": "r²SCAN", "program": "dft", "known_error": "In our tests its isomer shifts missed 6 measured ones by 6 mm/s on average, of a range of 92."}, "notes": ["The parameters are for atoms at rest. They are calculated with harder PAW data than usual. Velocities are for the γ ray of 59.54 keV. They are calculated without the U, on the structure and in the magnetic order that r²SCAN+U gave. The coupling is eQVzz, for the ground level's tabulated quadrupole moment Q of +3886 mb (Stone, IAEA, INDC(NDS)-0833, 2021).", "The isomer shift is against NpAl₂, from the density at the nucleus by a straight line that is fitted to the measured shifts of 6 sites. So few sites, of which only one is in a metal, make the known error itself unsure. The one of Np(VI) was missed by 16 mm/s when it was left out of the fit. We haven't compared this nucleus's calculated couplings with measured ones.", "Spin–orbit coupling is left out, which can move the gradients at and beside Np and W. In our tests it moved some heavy elements' by next to nothing, and Bi's in Bi₂Se₃ by over half.", "The gradients are those of the magnetic state, whose order, uneven filling of the orbitals or slight distortion can give a site a gradient or an asymmetry that the structure's symmetry forbids.", "The remaining notes are on the crystal's structure and ground state.", "The ground state's moments on neptunium are the spins alone, without the orbital moments that spin–orbit coupling brings. The real moments on neptunium, and their order, may be quite different, or they may vanish.", "With spin–orbit coupling a gap in r²SCAN+U is usually too narrow, so it needn't be nearer the real one than the gap without.", "r²SCAN+U can choose the wrong magnetic order, or give one to a crystal that really has none."], "caution": "The crystal's structure or ground state is in some doubt; see the notes after the results.", "structure": {"cell": {"a": 7.383, "c": 18.81}, "sites": [["K", "6c", 0, 0, 0.3373], ["Np", "3a", 0, 0, 0], ["W", "9d", 0.5, 0, 0.5], ["O", "18h", 0.1204, 0.8796, 0.1788], ["O", "18h", 0.1433, 0.8567, 0.9325]], "relaxed_in": "r²SCAN+U (U = 1 eV on Np and 3 eV on W)", "starting_structure": "a calculated one from the Alexandria database"}, "values": {"sites": {"Np": {"isomer_shift_mm_per_s": -12, "quadrupole_coupling_mm_per_s": null}}}, "ground_state": {"method": "r²SCAN+U", "program": "dft", "energy_above_hull_meV_per_atom": 67, "magnetic_order": "antiferromagnetic"}, "notes_on_the_results": {"notes": ["At Np the calculation gives a quadrupole coupling eQVzz of +12.79 mm/s, from Vzz = +6.54 along c and η = 0, with Vzz in 10²¹ V/m².", "No quadrupole coupling is given as a value, since the f shell may be partly filled, and this calculation can't be relied on for which of its orbitals are filled.", "No hyperfine field is given, since at Np it usually comes mostly from the 5f electrons' orbital moment, which needs spin–orbit coupling.", "The remaining notes are on the crystal's structure and ground state.", "The spins lie 7.4 Å or more apart and hardly couple, so they would be paramagnetic at all but the lowest temperatures.", "The electrons with a U may settle in several states, and this is the lowest that a search found in this cell.", "The ground state's band edges weren't searched for again with spin–orbit coupling, so its gap with that may be too wide."]}, "run_times": {"this_property": ["r²SCAN single point, 2 runs (36 atoms, spin-polarised): 23 s (25 k-points) and 67 s (64 k-points) on 16 vCPUs (Intel Xeon).", "r²SCAN single point with electric field gradients (36 atoms, 64 k-points, spin-polarised, 800 eV cutoff): 3.4 min on 16 vCPUs (Intel Xeon).", "Together these used 79 vCPU-minutes."]}}